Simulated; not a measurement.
{"formula": "Re3Se4Br", "space_group": "P2_1/c", "property": "effective masses", "method": {"name": "r²SCAN without spin–orbit coupling or phonons, as the bare bands' conductivity masses, averaged over each edge's carriers at 300 K", "program": "The DFT code and BoltzTraP2 26.3.1"}, "notes": ["A carrier's mass is the harmonic mean over directions.", "The distance to the next band is the least at one k-point, among the states within 0.1 eV of the edge.", "Spin–orbit coupling on its heavy atoms can change the masses markedly.", "Coordinates of k are in the reciprocal axes of the conventional cell.", "The remaining notes are on the crystal's structure and ground state.", "The gap in r²SCAN is typically 20 to 30% too narrow, by our tests.", "With spin–orbit coupling a gap in r²SCAN is usually too narrow, so it needn't be nearer the real one than the gap without."], "caution": "Some of these results are doubtful; see the notes after them.", "structure": {"cell": {"a": 6.646, "b": 11.925, "c": 11.557, "beta": 113.13}, "sites": [["Re", "4e", 0.029, 0.1391, 0.4358], ["Re", "4e", 0.0271, 0.0696, 0.649], ["Re", "4e", 0.298, 0.5189, 0.0604], ["Se", "4e", 0.2364, 0.7175, 0.9798], ["Se", "4e", 0.2756, 0.0532, 0.3392], ["Se", "4e", 0.2873, 0.585, 0.2646], ["Se", "4e", 0.3437, 0.1793, 0.6423], ["Br", "4e", 0.0848, 0.1542, 0.8705]], "relaxed_in": "r²SCAN", "starting_structure": "a measured one from the Crystallography Open Database"}, "values": {"electron_mass_mₑ": 3.0, "electron_masses_by_direction_mₑ": {"at 7° from a": 1.4, "along b": 6.3, "at 7° from the normal to the ab plane": 8.1}, "electron_density_of_states_mass_mₑ": 5.5, "effective_density_of_conduction_states_at_300_K_per_cm3": 3.2e+20, "conduction_bottom_at": "near k = (0.4, 0, −0.29)", "distance_to_the_next_conduction_band_eV": 0.0, "hole_mass_mₑ": 3.4, "hole_masses_by_direction_mₑ": {"at 12° from a": 1.6, "at 12° from the normal to the ab plane": 7.8, "along b": 8.3}, "hole_density_of_states_mass_mₑ": 7.6, "effective_density_of_valence_states_at_300_K_per_cm3": 5.3e+20, "valence_top_at": "near k = (0.17, 0.11, 0.29)", "distance_to_the_next_valence_band_eV": 0.0}, "ground_state": {"method": "r²SCAN", "program": "dft", "energy_above_hull_meV_per_atom": 0, "magnetic_order": "none"}, "notes_on_the_results": {"notes": ["A check of the slopes at some points suggests that the interpolation makes the holes about 8% too heavy.", "The remaining notes are on the crystal's structure and ground state.", "Its volume ends 7% larger than in the measured structure from which it began, which is beyond the usual error.", "Learned potentials relaxed some other structures of this formula and put them higher, and DFT didn't calculate them, so one may still be lower.", "The ground state's band edges weren't searched for again with spin–orbit coupling, so its gap with that may be too wide."], "on_the_method": {"known_error": "We have no test on bands as narrow as its electrons' and holes', whose masses depend strongly on the functional, and whose real carriers often hop as small polarons."}}, "run_times": {"this_property": ["r²SCAN single point with band energies, 6 runs (32 atoms, 12 k-points): from 22 s (bands at 24 k-points) to 2.5 min (bands at 320 k-points) on 16 vCPUs (AMD EPYC), summing to 9.4 min.", "r²SCAN single point with band energies (32 atoms, 12 k-points, bands at 2 k-points): 22 s on 4 vCPUs (AMD EPYC).", "BoltzTraP2, band interpolation and Boltzmann transport (32 atoms, 13 bands, 685 irreducible k-points): 14 s on 4 vCPUs (AMD EPYC).", "Together these used 2.6 vCPU-hours."]}}